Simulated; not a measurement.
{"formula": "CaRu2B6", "space_group": "Immm", "property": "plasma frequency and Fermi velocity", "method": {"name": "r²SCAN", "program": "The DFT code and BoltzTraP2 26.3.1", "known_error": "In our tests on 28 metals, its plasma frequencies missed the measured ones by 13% in the median and were mostly too high, most of all in the magnets Fe and FeSn, at 1.7 and 2.6 times the measured."}, "notes": ["BoltzTraP2 interpolated the bands from 372 irreducible k-points. The sums over the Fermi surface are at 300 K, without spin–orbit coupling. The plasma frequency is Drude's, unscreened. All electrons are taken to have one mean free path λ, which isn't calculated. Correlations that make electrons heavier are left out."], "structure": {"cell": {"a": 3.177, "b": 6.673, "c": 8.415}, "sites": [["Ca", "2a", 0, 0, 0], ["Ru", "4j", 0.5, 0, 0.3365], ["B", "4h", 0, 0.1445, 0.5], ["B", "8l", 0, 0.2404, 0.3091]], "relaxed_in": "r²SCAN", "starting_structure": "a calculated one from the Alexandria database"}, "values": {"plasma_frequency_eV": 3.41, "rms_fermi_velocity_1e5_m_per_s": 3.31, "resistivity_times_mean_free_path_1e-16_ohm_m2": 15.9, "lowest_plasma_frequency_eV": 2.95, "highest_plasma_frequency_eV": 3.7, "resistivity_times_mean_free_path_along_best_axis_1e-16_ohm_m2": 12.9, "resistivity_times_mean_free_path_along_worst_axis_1e-16_ohm_m2": 19.4}, "ground_state": {"method": "r²SCAN", "program": "dft", "energy_above_hull_meV_per_atom": 100, "magnetic_order": "none"}, "notes_on_the_results": {"notes": ["The plasma frequency is 3.70 eV along a, 3.54 along c and 2.95 along b, with a root mean square of 3.41. On their own k-mesh, these sums have 0.40 states per eV and atom at the Fermi level.", "The resistivity times λ is 12.9 × 10⁻¹⁶ Ω m² along a, 16.8 along c and 19.4 along b, with a harmonic mean of 15.9."]}, "run_times": {"this_property": ["r²SCAN single point with band energies (9 atoms, 576 k-points, bands at 154 k-points): 21 s on 4 vCPUs (Intel Xeon).", "r²SCAN single point with band energies, 2 runs (9 atoms, 576 k-points): 10 s (bands at 320 k-points) and 12 s (bands at 372 k-points) on 16 vCPUs (Intel Xeon).", "BoltzTraP2, band interpolation and Boltzmann transport, 2 runs (9 atoms, 4 bands): 5 s (154 irreducible k-points) and 5 s (372 irreducible k-points) on 4 vCPUs (AMD EPYC).", "Together these used 7.9 vCPU-minutes."]}}